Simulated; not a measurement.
{"property": "how strain changes a point defect's energies", "host": "rock-salt ZrN", "formula": "ZrN", "defect": "Pd on a site of Zr", "symbol": "Pd_Zr", "method": "Plane-wave PAW DFT, in a supercell of 128 sites with 6×6×6 k-points, Methfessel–Paxton smearing of 0.2 eV and the defect's own symmetry, at 0 K and without vibrations, dispersion or spin–orbit coupling. It started on that site and was rattled and relaxed, and no other site was searched. PBEsol relaxed the atoms to 0.005 eV/Å without strain, and to 0.01 at each strain of the series. r²SCAN and RPBE each moved the atoms again, without strain. Each method has its own lattice and elastic constants, and its cutoff's middle is 510 eV in PBEsol, 570 eV in r²SCAN and 510 eV in RPBE. Each relaxed cell was searched for lower electronic states of that symmetry. A strained one starts from the unstrained structure and magnetic order, so another form may come lower under strain. Dipoles come from the stress less the perfect supercell's, averaged over the defect's own symmetry.", "known_error": "On about 4×4×4 k-points the main method (PBEsol, or RPBE in Fe, Co and Ni) missed 63 measured volumes of solutes and vacancies in elemental metals by just over 25% of their mean size on average, with every clear sign right, which narrowly fails a mark that was set beforehand. It was worst in iron and for both vacancies that were checked, whose contractions came out about twice the measured ones. No compound was checked. The series' departures from straight lines depend on the k-mesh, and are unsure.", "definitions": "Strain and stress are positive in tension. The conventional cell's a lies along x and its b in the plane of x and y, and tensors are listed as xx, yy, zz, yz, xz and xy. The elastic dipole is minus the formation energy's slope in the strain, with the atoms' chemical potentials fixed. The relaxation volume is that energy's slope in the pressure, where 1 Å³ is 6.24 meV/GPa. It's the crystal's change of volume at a fixed number of sites. An atom's listed neighbours are only its nearest, and may leave out bonds that are over about a tenth longer. Under biaxial strain the crystal is a film on the named plane with a free face, and under uniaxial stress a bar along the named direction with free sides, both by linear elasticity. Slopes are for the printed orientation under each equivalent plane or direction. The series takes at each sign the one that lowers the energy most, as if the defect could turn.", "notes": ["At a biaxial strain of -2% in PBEsol, the defect may have changed its form, as an atom moved 0.42 Å.", "At some strains the program doubted the state or energy of the defect (unfinished search for lower states)."], "host_crystal": {"space_group": "Fm-3m", "a_b_c_Å": {"PBEsol": [4.552, 4.552, 4.552], "r²SCAN": [4.586, 4.586, 4.586], "RPBE": [4.619, 4.619, 4.619]}, "volume_per_atom_Å3": {"PBEsol": 11.79, "r²SCAN": 12.06, "RPBE": 12.32}, "bulk_modulus_GPa": {"PBEsol": 269, "r²SCAN": 262, "RPBE": 237}, "elastic_constants_in_PBEsol_GPa": {"C11": 582, "C12": 112, "C44": 124}}, "structure_in_PBEsol": {"point_group_within_0.04_Å": "mm2", "in_words": "One Pd has 2 N at 2.12 Å, and lies 0.56 Å from a site of Zr, which in the perfect crystal has 6 neighbours at a mean 2.28 Å.", "nearest_atoms_Å": ["Pd 0.00 0.00 0.00", "N 0.44 2.07 0.00", "N -2.07 -0.44 0.00"]}, "Bader_charges_and_volumes_in_PBEsol": "Pd +0.06 e and 15.4 Å³; the perfect host's N -1.87 e and 12.0 Å³; the perfect host's Zr +1.87 e and 11.6 Å³", "elastic_dipole_eV": {"PBEsol": [4.7, 4.7, 2.3, 0.0, 0.0, -1.4], "r²SCAN": [5.0, 5.0, 2.7, 0.0, 0.0, -1.0], "RPBE": [5.2, 5.2, 3.2, 0.0, 0.0, -1.2]}, "relaxation_volume_Å3": {"PBEsol": 2.3, "r²SCAN": 2.6, "RPBE": 3.1}, "slopes_of_the_formation_energy": {"meV_per_%_of_biaxial_strain": {"(0 0 1)": {"PBEsol": -86, "r²SCAN": -89, "RPBE": -90}, "(0 1 0), (1 0 0)": {"PBEsol": -52, "r²SCAN": -56, "RPBE": -62}}, "meV_per_%_of_strain_under_uniaxial_stress": {"[1 0 0], [0 1 0]": {"PBEsol": -36, "r²SCAN": -37, "RPBE": -37}, "[0 0 1]": {"PBEsol": -8, "r²SCAN": -9, "RPBE": -14}}}, "agreement_of_the_methods": "Each of the defect's volumes and slopes has 3 methods. Of the 5 that aren't close to zero, they agree on every sign, and their range is a median 15% of the largest size.", "series_in_PBEsol": {"hydrostatic_pressure": {"volume_change_%": [-1.5, 0.0, 1.5], "pressure_GPa": [4.17, 0.0, -3.89], "defect": {"change_in_formation_energy_meV": [57, 0, -61], "mean_distance_from_Pd_to_its_2_nearest_N_Å": [2.112, 2.116, 2.118]}}, "biaxial_strain_on_(0 0 1)_unless_another_is_named": {"strain_%": [-2.0, -1.0, 0.0, 1.0, 2.0], "stress_GPa": [-14.84, -6.95, 0.0, 6.1, 11.43], "volume_change_per_unit_strain": 1.61, "defect": {"plane": ["(0 1 0)", "(0 1 0)", null, "(0 0 1)", "(0 0 1)"], "change_in_formation_energy_meV": [-16, 19, 0, -102, -231], "mean_distance_from_Pd_to_its_2_nearest_N_Å": [2.215, 2.165, 2.116, 2.126, 2.138]}}, "uniaxial_stress_along_[1 0 0]_unless_another_is_named": {"strain_%": [-1.0, 0.0, 1.0], "stress_GPa": [-5.77, 0.0, 5.15], "volume_change_per_unit_strain": 0.68, "defect": {"direction": ["[0 0 1]", null, "[1 0 0]"], "change_in_formation_energy_meV": [-4, 0, -54], "mean_distance_from_Pd_to_its_2_nearest_N_Å": [2.121, 2.116, 2.136]}}}, "run_times": ["PBEsol relaxation, in the DFT code (128 atoms): 115 s on 32 vCPUs (Intel Xeon).", "PBEsol relaxation and search for lower states of the perfect supercell, in the DFT code (128 atoms): 114 s on 32 vCPUs (Intel Xeon).", "PBEsol relaxation and search for lower states, in the DFT code, in which at least one calculation stopped for want of memory (128 atoms): 1,165 s on 32 vCPUs (AMD EPYC).", "PBEsol relaxation and search for lower states, in the DFT code (128 atoms): 1,557 s on 32 vCPUs (Intel Xeon).", "PBEsol relaxations and searches for lower states under strain of the perfect supercell, in the DFT code, 5 runs (128 atoms): 236 to 870 s each on 32 vCPUs (AMD EPYC, Intel Xeon).", "PBEsol relaxations and searches for lower states under strain, in the DFT code, in which at least one calculation stopped for want of memory, 5 runs (128 atoms): 680 to 6,988 s each on 32 vCPUs (AMD EPYC, AMD EPYC 9755, Intel Xeon).", "PBEsol relaxations and searches for lower states under strain, in the DFT code (128 atoms): 1,962 s on 32 vCPUs (AMD EPYC).", "r²SCAN relaxation and search for lower states of the perfect supercell, in the DFT code (128 atoms): 167 s on 32 vCPUs (Intel Xeon).", "r²SCAN relaxation and search for lower states, in the DFT code, in which at least one calculation stopped for want of memory (128 atoms): 821 s on 32 vCPUs (AMD EPYC 9755).", "r²SCAN relaxation and search for lower states, in the DFT code (128 atoms): 885 s on 32 vCPUs (AMD EPYC).", "RPBE relaxation and search for lower states of the perfect supercell, in the DFT code (128 atoms): 165 s on 32 vCPUs (Intel Xeon).", "RPBE relaxation and search for lower states, in the DFT code, in which at least one calculation stopped for want of memory (128 atoms): 607 s on 32 vCPUs (AMD EPYC 9755).", "RPBE relaxation and search for lower states, in the DFT code (128 atoms): 823 s on 32 vCPUs (AMD EPYC)."]}